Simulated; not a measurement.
{"formula": "NdRuAsO", "space_group": "P4/nmm", "property": "Mössbauer parameters", "of": {"nucleus": "99Ru"}, "method": {"name": "r²SCAN", "program": "our DFT code", "known_error": "In our tests its isomer shifts missed 11 measured ones by 0.06 mm/s on average, of a range of 1.9."}, "notes": ["The parameters are for atoms at rest. Velocities are for the γ ray of 89.4 keV. The coupling is eQVzz, for the excited level's tabulated quadrupole moment Q of +231 mb (Stone, IAEA, INDC(NDS)-0833, 2021).", "The isomer shift is against Ru metal, from the density at the nucleus by a straight line that is fitted to the measured shifts of 11 sites. Four of those are complex ions, which we calculated in salts of our own choice. We haven't compared this nucleus's calculated couplings with measured ones. Any hyperfine field from the 4f moments of Nd is left out.", "The remaining notes are on the crystal's structure and ground state.", "Nd is calculated as trivalent, with its 4f electrons held in the core, so their moment and levels are left out. Its PAW file is pslibrary's, regenerated with an added f projector that was set by agreement with VASP."], "structure": {"origin_choice": 2, "cell": {"a": 4.089, "c": 8.388}, "sites": [["Nd", "2c", 0.25, 0.25, 0.3624], ["Ru", "2a", 0.75, 0.25, 0], ["As", "2c", 0.25, 0.25, 0.8455], ["O", "2b", 0.75, 0.25, 0.5]], "relaxed_in": "r²SCAN", "starting_structure": "a calculated one from the Materials Project"}, "values": {"sites": {"Ru": {"isomer_shift_mm_per_s": -0.49, "quadrupole_coupling_mm_per_s": 0.33, "Vzz_1e21_V_per_m2": 4.27, "asymmetry": 0, "Vzz_axis": "along c"}}}, "ground_state": {"method": "r²SCAN", "program": "our DFT code", "energy_above_hull_meV_per_atom": 0, "magnetic_order_without_4f_moments": "none"}, "notes_on_the_results": {"notes": ["By Löwdin's projections, Ru's d orbitals hold 7.51 electrons, and dxy + dx²−y² − (dxz + dyz)/2 − dz² is −0.24, with z along the axis of Vzz. These counts move charge from anions to cations, so they compare only between sites with like neighbours, and to about 0.03 electron. A positive imbalance makes Vzz more positive, but uneven p orbitals, which aren't counted, often outweigh it."]}, "run_times": {"this_property": ["Our DFT code, r²SCAN single point with electric field gradients (8 atoms, 2,744 k-points): 14 s on 16 vCPUs (AMD EPYC).", "Our DFT code, r²SCAN single point with electric field gradients (8 atoms, 1,280 k-points): 26 s on 4 vCPUs (AMD EPYC).", "Our DFT code, r²SCAN single point (8 atoms, 576 k-points): 22 s on 4 vCPUs (AMD EPYC).", "Together these used 6.9 vCPU-minutes."]}}